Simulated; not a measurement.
{"formula": "ZrAgGa", "space_group": "P-62m", "property": "optical response and colour of a metal", "method": {"name": "r²SCAN", "program": "dft", "known_error": "In our tests on 21 metals, its reflectance near 633 nm missed the measured one by 4 percentage points in the median, but by 19 to 28 in copper, TiN and AuAl₂, and in an earlier test by 38 in VN."}, "notes": ["The spectrum is that of independent particles, without local fields or spin–orbit coupling. The free electrons' damping isn't calculated, but taken as 0.1 eV. The transitions between bands are smeared by 0.1 eV, and their lifetimes, which would smooth peaks and dips, are left out.", "A reflectance is a flat surface's at normal incidence, and the colour is that of its mirror reflection in daylight. They and ε are means over polarisations. The film is free-standing and has that mean ε, and the sunlight is AM1.5G. The sphere is far smaller than the wavelength, and a value for a range is a mean over photon energy.", "r²SCAN puts the filled d bands of Ag too high, so any transitions from them begin too low, in a true metal by some tenths of an eV.", "The lowest plasmon is taken as the first energy at which ε₁ rises through zero with an ε₂ under 2, or under 5 if that zero is sharp. The strongest peak of energy loss can lie far higher. Over 8 eV ε₁ often grazes zero, so the plasmon can be many eV wide, and another zero could have counted. Its energy hasn't been tested against measurement."], "values": {"unscreened_plasma_energy_of_free_electrons_eV": 2.03, "least_unscreened_plasma_energy_over_polarisations_eV": 1.69, "polarisation_of_plasmon_and_onset": "along c", "lowest_plasmon_eV": 14.13, "interband_onset_eV": null, "reflectance_percent": {"450 nm": 56, "550 nm": 55, "633 nm": 55, "650 nm": 55}, "permittivity_at_633_nm": {"ε1": 2.8, "ε2": 23}, "interband_ε2": {"0.5 eV": 46, "0.75 eV": 35, "1 eV": 31, "1.25 eV": 30, "1.5 eV": 28, "2 eV": 23, "3 eV": 8.6, "5 eV": 8.2}, "colour_CIELAB": {"L*": 79, "a*": -1, "b*": 0, "C*": 1}, "sunlight_absorbed_by_an_opaque_piece_percent": 45, "daylight_through_a_10_nm_film_percent": 20, "width_of_hyperbolic_range_eV": 0.0, "absorption_of_a_small_sphere_in_water_um2_per_um3": {"400 to 700 nm": 17, "700 to 1350 nm": 4.2}, "mean_interband_ε2_from_800_to_2500_nm": 33}, "structure": {"cell": {"a": 6.862, "c": 4.022}, "sites": [["Zr", "3f", 0.4231, 0, 0], ["Ag", "3g", 0.7501, 0, 0.5], ["Ga", "1a", 0, 0, 0], ["Ga", "2d", "1/3", "2/3", 0.5]], "relaxed_in": "r²SCAN", "starting_structure": "a calculated one from the Alexandria database"}, "ground_state": {"method": "r²SCAN", "program": "dft", "energy_above_hull_meV_per_atom": 75, "magnetic_order": "none"}, "notes_on_the_results": {"notes": ["The free electrons' plasma energy is 2.03 eV (1.7 across c and 2.6 along c). The plasmon is given for light polarised along c, where the crystal conducts best. That polarisation's ε₁ first rises through zero at 0.38 eV, but with an ε₂ of 63 that is too damped to count as a plasmon. The lowest zero that is sharp, or has little loss, is the plasmon at 14.13 eV.", "Up to 8 eV, the mean ε₂ of the transitions between bands has a local peak of 12 at 4.1 eV. For light polarised along c, the ε₂ of the transitions between bands is already over 1 at 0.3 eV, the lowest energy that is looked at, so no onset is given. A clear window, in which it stays under 1 just above the plasmon, is looked for only where the plasmon lies under 5 eV.", "At 633 nm, by axis, ε is 5.2 + 25i across c and −2.1 + 20i along c.", "Between 0.5 and 5 eV, a small sphere of it in water absorbs with its most prominent peak at 2.96 eV, where its cross-section for each volume is 34 μm² per μm³ and ε is −3.1 + 9.3i for the polarisation that absorbs most. By 5 eV that cross-section has risen further, to 52. The sphere's plasmon needs ε₁ near −3.5 and a small ε₂.", "From 4.34 eV to 5.54 eV, ε₁ is negative for one polarisation and positive for another, and that is the widest of several such stretches. But to count as hyperbolic it has to be larger in size than ε₂ in both, and no such range is 0.05 eV wide. Within that stretch it comes nearest at 5.16 eV, where ε is 2.3 + 8.5i across c and −2.0 + 7.7i along c."]}, "run_times": {"this_property": ["r²SCAN single point with independent-particle optics (9 atoms, 539 k-points, 132 bands, k·p interpolation between the k-points): 89 s on 4 vCPUs (AMD EPYC)."]}}